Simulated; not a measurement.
{"formula": "NaInNpCl6", "space_group": "P-31c", "property": "relaxed structure and formation energy", "method": {"name": "r²SCAN+rVV10", "program": "dft", "known_error": "On compounds of Pa to Cm in our tests, with or without rVV10, it missed over 50 measured formation enthalpies by 0.07 to 0.08 eV per atom and 147 volumes by 2.2% on average."}, "notes": ["A learned potential took the relaxation's first steps, and DFT finished it. No distortion of lower symmetry was looked for, except any that an order of spins or orbitals brings, so the crystal may be unstable against one.", "The values with spin–orbit coupling rest on a further run, with no atom moved and the spins started along c. All the others leave it out. With Pa to Cm we haven't tested the coupling's effect on the formation energy against measurement, and it can differ much between functionals and between programs.", "The hull is built from a list of measured and predicted phases of these elements, in the same method. Most of those were relaxed by a learned potential and then loosely by DFT, which in a few left the potential's cell as it was.", "In our tests the cohesive energies of Th to Cm missed by up to 1 eV per atom.", "The formation energy is relative to bcc Na, fcc In, α-Np and Cl₂ molecules.", "Our list of phases has no other structure of this formula, so none was compared.", "A partly filled 5f shell has several states in r²SCAN, and a calculation can end in one that is up to 0.1 eV per atom above the lowest, with another gap and another ranking of the magnetic orders.", "The moments on neptunium are the spins alone, without the orbital moment, which opposes the spin and is usually as large or larger. The real moments on neptunium, and their order, may be quite different, or they may vanish.", "Neptunium has no stable isotope, so this crystal is radioactive.", "r²SCAN+rVV10 can choose the wrong magnetic order, or give one to a crystal that really has none."], "caution": "Some of these results are doubtful; see the notes after them.", "values": {"formation_energy_eV_per_atom": -1.925, "energy_above_hull_meV_per_atom": 118, "cohesive_energy_eV_per_atom": 3.77, "band_gap_eV": 1.14, "gap_is_direct": false, "least_direct_gap_eV": 1.3, "density_g_per_cm3": 3.54, "volume_Å3_per_atom": 30.6, "magnetic_order": "ferromagnetic", "kind_of_order_is_decided_in_this_method": false, "net_moment_μB_per_formula_unit": 3.0, "formation_energy_with_spin_orbit_eV_per_atom": -1.92, "band_gap_with_spin_orbit_eV": 1.09, "dimensions_of_bonding": 3, "is_polar": false, "nearest_neighbours_Å": {"Np–Cl": 2.62, "Na–Cl": 2.77, "In–Cl": 3.1}, "neighbours": {"Na": "6 Cl at 2.77 Å [NaCl₆ octahedron, angles 79 to 94°]", "In": "6 Cl at 3.10 Å [InCl₆ octahedron]", "Np": "6 Cl at 2.62 Å [NpCl₆ octahedron, angles 85 to 94°]", "Cl": "1 Np at 2.62 Å, 1 Na at 2.77 Å and 1 In at 3.10 Å"}, "lowest_mixture_of_other_formulas": [{"formula": "NpCl3", "space_group": "P6_3/m", "share_of_atoms": 0.444, "formation_energy_eV_per_atom": -2.533, "structure_is_from": "the Materials Project"}, {"formula": "Na3InCl6", "space_group": "P-31c", "share_of_atoms": 0.37, "formation_energy_eV_per_atom": -1.877, "structure_is_from": "the Materials Project"}, {"formula": "In7Cl9", "space_group": "Pa-3", "share_of_atoms": 0.148, "formation_energy_eV_per_atom": -1.137, "structure_is_from": "the Materials Project"}, {"formula": "InCl3", "space_group": "C2/m", "share_of_atoms": 0.037, "formation_energy_eV_per_atom": -1.461, "structure_is_by_analogy": true}], "energy_above_that_mixture_meV_per_atom": 118}, "structure": {"cell": {"a": 7.039, "c": 12.836}, "sites": [["Na", "2c", "1/3", "2/3", 0.25], ["In", "2b", 0, 0, 0], ["Np", "2d", "2/3", "1/3", 0.25], ["Cl", "12i", 0.0172, 0.3749, 0.6332]], "relaxed_in": "r²SCAN+rVV10", "before_relaxation": {"source": "a calculated one from the Alexandria database", "space_group": "P-31c", "cell": {"a": 7.169, "c": 13.475}, "sites": [["Na", "2c", "1/3", "2/3", 0.25], ["In", "2b", 0, 0, 0], ["Np", "2d", "2/3", "1/3", 0.25], ["Cl", "12i", 0.0242, 0.3752, 0.6389]]}}, "notes_on_the_results": {"notes": ["Through its 6 Cl, Na shares edges with 3 Np, and corners with 6 In. Through its 6 Cl, In shares corners with 6 Na and 6 Np. Through its 6 Cl, Np shares edges with 3 Na, and corners with 6 In.", "The magnetic order is undecided, since the lowest states are too close to rank with confidence. The spins lie 7.0 Å or more apart and hardly couple, so they would be paramagnetic at all but the lowest temperatures.", "The band gap runs from the top of the valence bands at Γ in the minority spin to the bottom of the conduction bands at a point near k = (0.33, 0.33, 0.42) in the other. The least direct gap within one spin lies at a point near k = (0.33, 0.33, 0.45). r²SCAN puts the filled 5f levels of neptunium too high and the empty ones too low, so the real gap may be much wider than r²SCAN's, as it was by 1.5 to 2 eV in our tests of three dioxides. Here k is in the reciprocal axes of the conventional cell."]}, "run_times": {"relaxation_and_ground_state": ["The learned potential PET-OMat, first guess at the structure, which DFT may not use (18 atoms): 12 s on 4 vCPUs (Intel Xeon).", "r²SCAN+rVV10 single point, 5 runs (spin-polarised): from 18 s (36 atoms, 6 k-points, light settings) to 62 s (36 atoms, 16 k-points, light settings) on 16 vCPUs, summing to 2.5 min.", "r²SCAN+rVV10 single point, 5 runs (18 atoms, light settings): from 19 s (12 k-points) to 93 s (18 k-points, spin-polarised) on 4 vCPUs, summing to 5.1 min.", "r²SCAN+rVV10 relaxation, 3 runs (18 atoms, spin-polarised): from 37 s (75 k-points, 2 steps) to 2.5 min (32 k-points, 10 steps) on 16 vCPUs (AMD EPYC), summing to 4.0 min.", "r²SCAN+rVV10 single point with band energies, 3 runs (18 atoms, spin-polarised): from 25 s (75 k-points, bands at 17 k-points) to 40 s (75 k-points, bands at 25 k-points) on 16 vCPUs (AMD EPYC), summing to 93 s.", "r²SCAN+rVV10+SOC single point with band energies (18 atoms, 12 k-points, bands at 13 k-points): 85 s on 16 vCPUs (AMD EPYC).", "Together these used 2.9 vCPU-hours."]}}